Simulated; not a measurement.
{"formula": "Li2BeSiO4", "space_group": "Pc", "property": "Seebeck coefficient against doping and temperature", "of": {"carriers": "holes"}, "method": {"name": "Boltzmann equation at a constant relaxation time, on HSE06's bands with spin–orbit coupling, as our own script fitted them to its levels and r²SCAN's", "program": "The DFT code and BoltzTraP2 26.3.1", "known_error": "In our only tests with gaps over 1 eV in r²SCAN, on three oxides and TiCoSb, whose gaps reach 2.2 eV, it fell short of all 14 measured coefficients, typically by a third."}, "notes": ["BoltzTraP2 interpolated the bands from 243 k-points that symmetry leaves distinct, and misses further points near the edges by about 1 meV.", "Each mass is that of one parabolic band with as many holes and the same conductivity or Seebeck coefficient.", "The values without an axis are for grains of all orientations side by side. In so low a symmetry the axes are the conductivity's principal ones, which are found anew at each doping and temperature.", "While one sign of carrier conducts, the coefficient depends on how the relaxation time changes with energy, and not on its length. The second set of values has scattering in proportion to the density of states, which in doped crystals missed measurements by more, nearly always falling short, and sometimes had the wrong sign.", "Doping only moves the Fermi level in the static crystal's bands, which is crude at 10²¹ per cm³. Phonon drag and polarons are left out, and whether the crystal can be so doped or so heated isn't calculated.", "The remaining notes are on the crystal's structure and ground state.", "The gap in r²SCAN is typically 20 to 30% too narrow, by our tests."], "caution": "Some of these results are doubtful; see the notes after them.", "values": {"net_doping_per_cm3": [1e+18, 1e+19, 1e+20, 1e+21], "seebeck_coefficient_microvolt_per_K": {"300 K": [670, 472, 281, 133], "600 K": [792, 593, 397, 212], "900 K": [844, 646, 448, 254]}, "seebeck_coefficient_with_scattering_by_density_of_states_microvolt_per_K": {"300 K": [588, 390, 198, 44], "600 K": [698, 500, 304, 122], "900 K": [766, 568, 371, 181]}, "seebeck_coefficient_by_axis_microvolt_per_K": {"best conducting": {"300 K": [655, 457, 264, 112], "600 K": [774, 576, 380, 197], "900 K": [831, 633, 435, 242]}, "second": {"300 K": [710, 512, 322, 172], "600 K": [824, 625, 428, 236], "900 K": [860, 662, 464, 266]}, "third": {"300 K": [674, 476, 286, 134], "600 K": [786, 588, 391, 204], "900 K": [851, 653, 455, 263]}}, "conductivity_over_relaxation_time_1e18_per_ohm_m_s": {"300 K": [0.0084, 0.084, 0.82, 6.8], "600 K": [0.0058, 0.058, 0.57, 5.2], "900 K": [0.0042, 0.042, 0.42, 3.9]}, "conductivity_over_relaxation_time_by_axis_1e18_per_ohm_m_s": {"best conducting": {"300 K": [0.016, 0.16, 1.5, 11], "600 K": [0.0093, 0.093, 0.91, 7.9], "900 K": [0.0063, 0.063, 0.63, 5.8]}, "second": {"300 K": [0.0057, 0.057, 0.57, 6.2], "600 K": [0.0054, 0.054, 0.54, 5.3], "900 K": [0.0044, 0.044, 0.44, 4.3]}, "third": {"300 K": [0.0038, 0.038, 0.37, 3.2], "600 K": [0.0026, 0.026, 0.25, 2.3], "900 K": [0.0019, 0.019, 0.18, 1.7]}}, "fermi_level_below_the_valence_band_top_eV": {"300 K": [-0.14, -0.08, -0.01, 0.07], "600 K": [-0.35, -0.23, -0.11, 0.02], "900 K": [-0.59, -0.41, -0.23, -0.04]}, "conductivity_mass_in_electron_masses": {"300 K": [3.3, 3.3, 3.4, 4.1], "600 K": [4.9, 4.9, 4.9, 5.5], "900 K": [6.7, 6.7, 6.8, 7.2]}, "seebeck_mass_in_electron_masses": {"300 K": [3.9, 3.9, 4.1, 5.2], "600 K": [5.0, 5.0, 5.1, 5.3], "900 K": [5.0, 5.0, 5.0, 5.0]}, "highest_power_factor_over_relaxation_time_1e10_W_per_m_K2_s": {"300 K": 12, "600 K": 23, "900 K": 25}, "doping_at_that_power_factor_per_cm3": {"300 K": 1e+21, "600 K": 1e+21, "900 K": 1e+21}, "seebeck_coefficient_at_that_power_factor_microvolt_per_K": {"300 K": 133, "600 K": 212, "900 K": 254}, "gap_of_these_bands_eV": 8.04}, "structure": {"cell": {"a": 4.691, "b": 4.933, "c": 7.675, "beta": 127.68}, "sites": [["Li", "2a", 0, 0.1649, 0], ["Li", "2a", 0.2525, 0.3243, 0.7523], ["Be", "2a", 0.5118, 0.1792, 0.5012], ["Si", "2a", 0.7609, 0.3209, 0.2501], ["O", "2a", 0.1371, 0.3006, 0.2805], ["O", "2a", 0.4536, 0.1423, 0.0341], ["O", "2a", 0.6398, 0.361, 0.7197], ["O", "2a", 0.8272, 0.1995, 0.4697]], "relaxed_in": "r²SCAN", "starting_structure": "a calculated one from the Materials Project"}, "ground_state": {"method": "r²SCAN", "program": "dft", "energy_above_hull_meV_per_atom": 0, "magnetic_order": "none"}, "notes_on_the_results": {"notes": ["The bands are r²SCAN's, corrected by a fit to HSE06's own levels at 60 k-points. Near the edges the fit misses a point that is left out of it by about 1 meV, on average.", "The bands have a gap of 8.04 eV, against a gap of 6.92 eV in r²SCAN with spin–orbit coupling.", "Within 0.3 eV of their top, the valence bands have maxima at the zone-boundary point k = (0.5, 0, −1) (one valley), at the zone-boundary point k = (0.5, 0, −1) (one valley, 0.09 eV lower), at the zone-boundary point k = (0, 0.5, 0.5) (one valley, 0.27 eV lower) and at a point near k = (0, 0.33, 0) (one valley, in one spin–orbit branch, 0.30 eV lower). Here k is in the reciprocal axes of the conventional cell. Valleys with a barrier of under 15 meV between them count as one. Where the coupling parts the spins, a valley that is named for a point may lie beside it.", "The highest power factor is sought among the dopings of 10¹⁷ to 10²¹ per cm³ that give the coefficient the carriers' own sign, and leave the Fermi level within 0.5 eV of the gap. At 300, 600 and 900 K it is still rising at one of those limits."]}, "run_times": {"this_property": ["r²SCAN+SOC single point with band energies, 5 runs (16 atoms, 72 k-points): from 10 s (bands at 14 k-points) to 25 s (bands at 86 k-points) on 16 vCPUs (AMD EPYC), summing to 81 s.", "Gaussian-process model of a hybrid's correction to the bands, 3 runs: 2 to 4 s each on 4 vCPUs (AMD EPYC), summing to 9 s.", "HSE06+SOC single point with band energies, 2 runs (16 atoms, 36 k-points, light settings): 78 s (bands at 26 k-points) and 82 s (bands at 20 k-points) on 16 vCPUs (AMD EPYC).", "BoltzTraP2, band interpolation and Boltzmann transport (16 atoms, 20 bands, 243 irreducible k-points): 11 s on 4 vCPUs (AMD EPYC).", "BoltzTraP2, band interpolation and search for valleys (16 atoms, 20 bands, 243 irreducible k-points): 5 s on 4 vCPUs (AMD EPYC).", "Together these used 66 vCPU-minutes."]}}